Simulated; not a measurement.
{"formula": "Zn3Fe4Mo6O24", "space_group": "P-1", "property": "refractive index and optical absorption", "method": {"name": "r²SCAN+U by independent particles, moved to HSE06's gap, without excitons, local fields, phonons or spin–orbit coupling", "program": "dft", "known_error": "We have no test on magnets, and in our tests on 54 other crystals with direct gaps over 1.2 eV, it missed the refractive index measured below the gap by 3% on average."}, "notes": ["In a magnet one shift for all transitions is crude, and those within an ion's own shell, which colour many such crystals, are missing.", "The onsets share the error of HSE06's gap. In our tests on 44 magnetic insulators of 3d metals, HSE06 missed the measured gap, mostly an edge of absorption, by 0.7 eV on average, and was usually too wide.", "Coordinates of k are in the reciprocal axes of the conventional cell.", "The remaining notes are on the crystal's structure and ground state.", "The gap in r²SCAN+U may be too narrow, but a U on Mo or W can also open a gap in a crystal that is really a metal.", "r²SCAN+U can choose the wrong magnetic order, or give one to a crystal that really has none."], "caution": "Some of these results are doubtful; see the notes after them.", "values": {"refractive_index_at_long_wavelengths": 2.16, "electronic_permittivity": 4.67, "refractive_index_at_589_nm": 2.44, "refractive_index_at_589_nm_by_polarisation": {"at 40° from c": 2.3, "at 37° from a": 2.5, "at 37° from b": 2.52}, "birefringence_at_long_wavelengths": 0.084, "birefringence_at_589_nm": 0.22, "abbe_number": null, "onset_of_direct_absorption_at_1_per_μm_eV": 1.93, "onset_above_band_gap_eV": 0.34, "onset_of_direct_absorption_at_10_per_μm_eV": 3.7, "direct_absorption_at_589_nm_per_μm": 2.4, "efficiency_of_an_ideal_solar_cell_0.5_μm_thick_by_direct_absorption_percent": 20.0}, "structure": {"cell": {"a": 7.084, "b": 8.053, "c": 9.981, "alpha": 102.99, "beta": 104.14, "gamma": 103.19}, "sites": [["Zn", "1a", 0, 0, 0], ["Zn", "2i", 0.2814, 0.7815, 0.2753], ["Fe", "2i", 0.0539, 0.7249, 0.5056], ["Fe", "2i", 0.3764, 0.4473, 0.1084], ["Mo", "2i", 0.1032, 0.5907, 0.8299], ["Mo", "2i", 0.2258, 0.1727, 0.7803], ["Mo", "2i", 0.4026, 0.2271, 0.3929], ["O", "2i", 0.0118, 0.2554, 0.6965], ["O", "2i", 0.0752, 0.5768, 0.6462], ["O", "2i", 0.1315, 0.8124, 0.9185], ["O", "2i", 0.1276, 0.5268, 0.1462], ["O", "2i", 0.1691, 0.9589, 0.6593], ["O", "2i", 0.206, 0.1933, 0.969], ["O", "2i", 0.2373, 0.2696, 0.4903], ["O", "2i", 0.2799, 0.0167, 0.2545], ["O", "2i", 0.3246, 0.5294, 0.9097], ["O", "2i", 0.3631, 0.769, 0.4814], ["O", "2i", 0.4438, 0.3859, 0.3011], ["O", "2i", 0.4953, 0.2751, 0.7959]], "relaxed_in": "r²SCAN+U (U = 2.5 eV on Fe and 2.7 eV on Mo)", "starting_structure": "a calculated one from the Materials Project"}, "ground_state": {"method": "r²SCAN+U", "program": "dft", "energy_above_hull_meV_per_atom": 87, "magnetic_order": "ferrimagnetic", "kind_of_order_is_decided_in_this_method": false}, "notes_on_the_results": {"notes": ["Every transition is moved up by 0.37 eV, which makes the least direct gap 1.65 eV, as in HSE06. The band gap in HSE06 is 1.59 eV, and without phonons nothing is absorbed between the two.", "The transition across r²SCAN+U's least direct gap, at a point near k = (0.23, 0.34, −0.09), is forbidden or nearly so: its Kane energy 2|p|²/m is under 0.01 eV. No transition at that point up to 3.0 eV higher has a mean Kane energy of 1 eV.", "Some polarisation reaches 1 per μm at 1.89 eV, and at 2.11 eV all of them do, a spread of 0.23 eV. The first polarisation lies at 43° from b and the last at 26° from c, 79° apart. In between, the strongest absorption falls back to 1.2 per μm, at 2.01 eV.", "Up to 9 eV, the mean ε₂, smoothed by 0.1 eV, has peaks of 1.2 at 2.7 eV, 5.3 at 6.0 eV and 4.5 at 7.6 eV.", "Light of 589 nm lies above the direct gap, so the index there is the real part of a complex one, which we haven't tested and which can change fast with the wavelength. The mean index doesn't rise from 656 nm to 486, where it is 2.34 and 2.32, so it has no Abbe number.", "Sunlight (AM1.5G) offers 25.9 mA/cm² above the band gap of 1.59 eV, of which a film 500 nm thick on a mirror, with no reflection at its front, absorbs 17.0 by direct transitions. With only the radiative loss of a perfect absorber with that gap, a film's efficiency would be 20.0%.", "HSE06 can hold up moments and open a false gap in a compound of a 4d or 5d metal that is really a metal, as many ruthenates and molybdates are.", "The remaining notes are on the crystal's structure and ground state.", "Started from a learned potential's guess instead, DFT relaxes the crystal into another form, with space group P-1 and 13.06 Å³ per atom, which is 13 meV per atom lower, and which the energy above the hull doesn't count.", "The magnetic order is undecided, since the lowest states are too close to rank with confidence.", "The gap depends on the order: in r²SCAN+U and on the same k-points, another state, with opposed spins and no net moment, has a gap that is 0.05 eV wider."]}, "run_times": {"this_property": ["HSE06 single point with band energies, 2 runs (37 atoms, 18 k-points, bands at 8 k-points, spin-polarised): 2.9 to 5.4 min each on 32 vCPUs (Intel Xeon).", "PBEsol+U single point, 2 runs (37 atoms, 6 k-points, spin-polarised): 25 to 59 s each on 4 vCPUs (Intel Xeon).", "PBEsol+U search for the lowest filling of the orbitals (37 atoms, 6 k-points, spin-polarised, light settings): 11 min on 4 vCPUs (Intel Xeon).", "r²SCAN+U single point with independent-particle optics (37 atoms, 96 k-points, 331 bands, k·p interpolation between the k-points, spin-polarised): 3.6 min on 16 vCPUs (AMD EPYC).", "r²SCAN+U single point with independent-particle optics (37 atoms, 96 k-points, 1 k-point for the optics, 98 empty bands, spin-polarised): 9.9 min on 16 vCPUs (Intel Xeon).", "Together these used 8.8 vCPU-hours."]}}